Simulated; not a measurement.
{"formula": "La2ScIr4Sb3", "space_group": "P-4m2", "property": "relaxed structure and formation energy", "method": {"name": "r²SCAN", "program": "our DFT code", "known_error": "On compounds other than oxides and halides in our tests, it missed measured formation enthalpies by 0.06 eV per atom and volumes by 1.6% on average. Its competing phases and elements may have used any of our builds. Put on one zero, their energies agreed within 0.13 meV per atom in nine of ten, but about one magnetic run in fifty ended in another state."}, "notes": ["A learned potential took the relaxation's first steps, and DFT finished it. No distortion of lower symmetry was looked for, except any that an order of spins or orbitals brings, so the crystal may be unstable against one.", "The values with spin–orbit coupling rest on a further run, with no atom moved. All the others leave it out. In our tests on six compounds, our DFT code and VASP differed by 0.01 eV per atom on average in the coupling's effect on the formation energy.", "The hull is built from a list of measured and predicted phases of these elements, in the same method. Most of those were relaxed by a learned potential and then loosely by DFT, which in a few left the potential's cell as it was.", "In our tests the cohesive energies of 22 transition metals missed by 0.4 eV per atom on average, and a compound carries its elements' errors in proportion.", "The states at the Fermi level are averaged over about 0.1 eV.", "A label such as Ir1 counts that element's sites, in the structure's order.", "Our list of phases has no other structure of this formula, so none was compared."], "structure": {"cell": {"a": 4.341, "c": 11.424}, "sites": [["La", "2g", 0, 0.5, 0.2564], ["Sc", "1a", 0, 0, 0], ["Ir", "1c", 0.5, 0.5, 0.5], ["Ir", "1d", 0, 0, 0.5], ["Ir", "2g", 0, 0.5, 0.86], ["Sb", "1b", 0.5, 0.5, 0], ["Sb", "2g", 0, 0.5, 0.6326]], "relaxed_in": "r²SCAN", "before_relaxation": {"source": "a calculated one from the Alexandria database", "space_group": "P-4m2", "cell": {"a": 4.354, "c": 11.506}, "sites": [["La", "2g", 0, 0.5, 0.257], ["Sc", "1a", 0, 0, 0], ["Ir", "1c", 0.5, 0.5, 0.5], ["Ir", "1d", 0, 0, 0.5], ["Ir", "2g", 0, 0.5, 0.8602], ["Sb", "1b", 0.5, 0.5, 0], ["Sb", "2g", 0, 0.5, 0.6334]]}}, "values": {"formation_energy_eV_per_atom": -0.866, "energy_above_hull_meV_per_atom": 95, "cohesive_energy_eV_per_atom": 5.67, "band_gap_eV": 0.0, "states_at_fermi_level_per_eV_per_atom": 0.53, "unenhanced_sommerfeld_coefficient_mJ_per_K2_per_mol_of_atoms": 1.24, "density_g_per_cm3": 11.24, "volume_Å3_per_atom": 21.53, "magnetic_order": "none", "formation_energy_with_spin_orbit_eV_per_atom": -0.847, "band_gap_with_spin_orbit_eV": 0.0, "states_at_fermi_level_with_spin_orbit_per_eV_per_atom": 0.55, "dimensions_of_bonding": 3, "is_polar": false, "nearest_neighbours_Å": {"Ir–Sb": 2.6, "Sc–Ir": 2.7, "La–Sb": 3.32}, "neighbours": {"La": "6 Sb (4 at 3.32 and 2 at 3.65 Å), 8 Ir (4 at 3.35 and 4 at 3.53 Å) and 2 Sc at 3.65 Å [1 more Sb at 4.30 Å]", "Sc": "4 Ir at 2.70 Å, 4 Sb at 3.07 Å and 4 La at 3.65 Å [distorted cuboctahedron]", "Ir1 and Ir2": "4 Sb at 2.65 Å, 4 Ir at 3.07 Å and 4 La at 3.53 Å", "Ir3": "3 Sb (1 at 2.60 and 2 at 2.70 Å), 2 Sc at 2.70 Å and 4 La at 3.35 Å", "Sb1": "4 Ir at 2.70 Å, 4 Sc at 3.07 Å and 4 La at 3.65 Å [distorted cuboctahedron]", "Sb2": "5 Ir (1 at 2.60 and 4 at 2.65 Å) and 4 La at 3.32 Å"}, "lowest_mixture_of_other_formulas": [{"formula": "Sc2Ir5Sb", "space_group": "Pbam", "share_of_atoms": 0.343, "formation_energy_eV_per_atom": -0.748, "structure_is_by_analogy": true}, {"formula": "LaSb", "space_group": "Fm-3m", "share_of_atoms": 0.286, "formation_energy_eV_per_atom": -1.534, "structure_is_from": "the Materials Project"}, {"formula": "La2Ir3Sb4", "space_group": "Pnma", "share_of_atoms": 0.257, "formation_energy_eV_per_atom": -0.86, "structure_is_from": "the Materials Project"}, {"formula": "ScIr7", "space_group": "Fm-3m", "share_of_atoms": 0.114, "formation_energy_eV_per_atom": -0.389, "structure_is_from": "Alexandria"}], "energy_above_that_mixture_meV_per_atom": 95}, "notes_on_the_results": {"notes": ["The formation energy is relative to double hcp La, hcp Sc (ferromagnetic in r²SCAN, unlike the real metal; the moments lower that metal by about 40 meV per Sc atom), fcc Ir and rhombohedral Sb.", "No lower state came from starting with parallel spins."]}, "run_times": {"relaxation_and_ground_state": ["The learned potential PET-MAD, first guess at the structure, which DFT may not use (10 atoms): 9 s on 4 vCPUs (AMD EPYC).", "Our DFT code, r²SCAN single point, 5 runs (10 atoms): from 12 s (144 k-points, light settings) to 27 s (384 k-points) on 4 vCPUs (AMD EPYC), summing to 94 s.", "Our DFT code, r²SCAN relaxation (10 atoms, 196 k-points, 5 steps): 13 s on 16 vCPUs (AMD EPYC).", "Our DFT code, r²SCAN single point with band energies (10 atoms, 196 k-points, bands at 121 k-points): 17 s on 16 vCPUs (AMD EPYC).", "Our DFT code, r²SCAN single point with density of states (10 atoms, 147 k-points, 1,176-point k-mesh for the density of states): 15 s on 16 vCPUs (AMD EPYC).", "Our DFT code, r²SCAN+SOC single point with density of states (10 atoms, 147 k-points, 1,176-point k-mesh for the density of states): 46 s on 16 vCPUs (AMD EPYC).", "Together these used 31 vCPU-minutes."]}}